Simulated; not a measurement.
{"formula": "ThOSe", "space_group": "P4/nmm", "property": "point defect", "of": {"defect": "Se vacancy"}, "method": {"name": "r²SCAN supercell at one k-point, searched from several starting structures in PBEsol, corrected for its size, and set against HSE06's band edges", "program": "VASP 6.6.1, with our DFT code for the band edges and the permittivity, and pydefect 0.10.1 for the correction", "known_error": "Seven anion vacancies' levels were 0.6 eV from measured ones on average; formation energies were 0.5 eV off for Schottky and Frenkel pairs, nearly all in halides, and a like calculation of neutral oxygen vacancies was 0.8 eV off."}, "notes": ["Charges from +2 to 0 were calculated, in a supercell of 48 atoms whose images lie 10.7 Å apart. There, at one mean-value k-point, away from Γ, VASP relaxed five defect structures with PBEsol, and then, with r²SCAN, the best at each charge that the defect held. A relaxation stops, often at its first step in the second functional, once it is predicted to gain under 4 meV more in the first or 8 meV in the second, and that gain is counted. One that runs out of steps may have up to 50 meV left. The size correction (after Kumagai and Oba) uses a static permittivity of 22 to 26 by axis.", "The remaining notes are on the crystal's structure and ground state.", "The gap in r²SCAN is typically 20 to 30% too narrow, by our tests.", "With spin–orbit coupling a gap in r²SCAN is usually too narrow, so it needn't be nearer the real one than the gap without."], "caution": "Some of these results are doubtful; see the notes after them.", "values": {"host_band_gap_eV": 1.61, "stable_charges": [2, 1, 0], "further_charges_may_be_stable": true, "transition_levels": [{"charges": "+2/+1", "above_valence_band_eV": 1.52, "below_conduction_band_eV": 0.09}, {"charges": "+1/0", "above_valence_band_eV": null, "below_conduction_band_eV": null}], "formation_energy_with_fermi_level_at_valence_band_top_eV": {"+2": -2.6, "+1": -1.08, "0": null}, "formation_energy_with_fermi_level_in_mid_gap_eV": -0.99, "growth_for_these_energies": {"favours_the_defect": "most", "chemical_potentials_from_elements_at_0_K_eV": {"Se": -3.33}, "in_equilibrium_with": ["solid ThO₂ from the Materials Project", "solid ThSe from the Materials Project"]}, "opposite_growth": {"chemical_potentials_from_elements_at_0_K_eV": {"Se": 0.0}, "in_equilibrium_with": ["elemental Se"], "adds_to_formation_energy_eV": 3.33}, "unpaired_electrons": {"+2": 0, "+1": 1}}, "structure": {"origin_choice": 2, "cell": {"a": 4.038, "c": 7.071}, "sites": [["Th", "2c", 0.25, 0.25, 0.1876], ["O", "2a", 0.75, 0.25, 0], ["Se", "2c", 0.25, 0.25, 0.6384]], "relaxed_in": "r²SCAN", "starting_structure": "a measured one from the Crystallography Open Database"}, "ground_state": {"method": "r²SCAN", "program": "our DFT code", "energy_above_hull_meV_per_atom": 0, "magnetic_order": "none"}, "notes_on_the_results": {"notes": ["Aligned by the mean electrostatic potential, HSE06's valence-band top lies 0.28 eV below r²SCAN's, and its conduction-band bottom 0.09 eV above r²SCAN's, whose gap is 1.24 eV with the supercell's settings. These values leave out spin–orbit coupling, which narrows the ground state's gap by 0.20 eV. Unless it is said below, a deep level stays put while those edges move, so its depth changes by that edge's shift.", "The level (+1/0) isn't given: a further electron may well be held like the one before it, but this method can't show how deeply. It isn't known whether the defect can turn negative.", "At a charge of +2, its 5 nearest Th (at first 3.11 to 3.19 Å away) move about 0.1 Å outwards, its 4 nearest O (at first 3.26 Å away) move about 0.15 Å inwards, and its 4 nearest Se (at first 3.46 Å away) move about 0.15 Å inwards. At a charge of +1, with one unpaired electron and 67% of the atoms' spin on four Th, its 5 nearest Th (at first 3.11 to 3.19 Å away) move about 0.05 Å outwards, its 4 nearest O (at first 3.26 Å away) move about 0.05 Å inwards, and its 4 nearest Se (at first 3.46 Å away) move about 0.1 Å inwards.", "Much of the conduction-band bottom lies on Th, whose 5f levels r²SCAN misplaces, so the defect's levels are less sure than usual.", "These further numbers aren't settled. By r²SCAN's own states, at +2, +1 and 0, (+1/0) lies 0.44 eV inside the conduction band.", "These numbers aren't settled, and are only for information. With the Fermi level at the valence-band top, the formation energy came out at 0.52 eV or less at a charge of 0. A bound isn't a run's energy, but that of the next charge with a weakly bound carrier added.", "O₂ is taken as no richer than at 1000 K and 1 bar, and all else is at 0 K. With the Fermi level less than 1.30 eV above the valence-band top its energy is below zero, so it would form until it had pushed the Fermi level back."]}, "run_times": {"this_property": ["Our DFT code, r²SCAN single point (6 atoms, 72 k-points): 6 s on 4 vCPUs (AMD EPYC).", "Our DFT code, HSE06 single point (6 atoms, 128 k-points): 35 s on 16 vCPUs (AMD EPYC).", "Our DFT code, r²SCAN single point with band energies (6 atoms, 144 k-points, bands at 4 k-points): 7 s on 4 vCPUs (AMD EPYC).", "Our DFT code, r²SCAN DFPT Γ-point phonons, permittivity and Born charges with their ground state (6 atoms, 192 k-points, further k-points of its own for the field's response): 34 s on 16 vCPUs (AMD EPYC).", "pydefect, finite-size charge corrections, 5 runs: 2 to 3 s each on 4 vCPUs (Intel Xeon), summing to 12 s.", "Its runs, timed or not, include those on the perfect crystal, and any on an element, but not those behind its hull of competing phases."]}}